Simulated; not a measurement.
{"formula": "YHTe", "space_group": "P-6m2", "property": "band gap", "method": {"name": "HSE06, without phonons or spin–orbit coupling, but for the values that name the coupling", "program": "dft", "known_error": "In our tests on 150 semiconductors to which it gave 1 to 4 eV, HSE06 missed the measured gap by 0.3 eV on average, and was up to about 1 eV too narrow in ionic ones."}, "notes": ["The change that spin–orbit coupling makes to the gap is from HSE06 made self-consistent with it.", "In our tests on 16 gaps under 4 eV, HSE06 with the coupling was 0.2 eV narrower than measured on average, and it can be 1 eV narrower in an ionic crystal."], "structure": {"cell": {"a": 4.008, "c": 4.231}, "sites": [["Y", "1a", 0, 0, 0], ["H", "1c", "1/3", "2/3", 0], ["Te", "1f", "2/3", "1/3", 0.5]], "relaxed_in": "r²SCAN", "starting_structure": "a calculated one, made by putting other elements into a structure from the Materials Project or the Crystallography Open Database and relaxing it with the learned potential PET-OMat"}, "values": {"band_gap_eV": 2.25, "gap_type": "direct", "valence_top_at": "A", "conduction_bottom_at": "A", "least_direct_gap_eV": 2.25, "band_gap_with_spin_orbit_eV": 2.12, "least_direct_gap_with_spin_orbit_eV": 2.12}, "ground_state": {"method": "r²SCAN", "program": "dft", "energy_above_hull_meV_per_atom": 0, "band_gap_eV": 1.92, "band_gap_with_spin_orbit_eV": 1.81, "magnetic_order": "none"}, "run_times": {"this_property": ["HSE06 single point with band energies, 2 runs (3 atoms, bands at 1 k-point): 6 s (4×4×4 k-mesh) and 17 s (6×6×6 k-mesh) on 16 vCPUs.", "HSE06+SOC single point with band energies (3 atoms, 4×4×4 k-mesh, bands at 1 k-point): 16 s on 16 vCPUs (AMD EPYC).", "Together these used 10 vCPU-minutes."]}}